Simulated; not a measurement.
{"material": "amorphous Y₀.₆Hf₀.₄O₁.₇ on monolayer MoS₂", "family": "amorphous insulators on monolayer channels", "design": {"channel": "MoS2", "host": "Y", "guest": "Hf", "share": 0.4, "nitrogen": 0}, "what": "one periodic stack of amorphous Y₀.₆Hf₀.₄O₁.₇ and monolayer MoS₂, with two interfaces", "formula": "Hf16Mo12Y24H8O72S24", "method": "A stack is periodic, with one perfect trigonal prismatic sheet of 12 formula units between the two faces of a film of the insulator. The film was melted and quenched alone by the learned potential PET-MAD, with every mass set to 25 u, and four hydrogens on each face, which extra anions balance (two H₂O in an oxide). Restraints kept it within 21 Å, the anions apart, and each hydrogen on an anion near its face. That potential, with D3's dispersion, laid the sheet on the film and set the stack's height. Then r²SCAN+rVV10 relaxed its atoms for up to about eight steps at Γ, and r²SCAN at one other k-point lined up the sheet and the film's middle by the potentials at their atoms. The insulator's edges are medians over 6 cells of the glass alone, which PET-MAD quenched and r²SCAN relaxed. They are from PBE0 with 1/ε∞ of exact exchange, in one snapshot of PET-MAD's zero-point and 300 K vibrations. The sheet is cut from the 2H crystal, as r²SCAN+rVV10 relaxes that. Its edges are the free sheet's in HSE06, each moved as spin–orbit coupling moves r²SCAN's. The code is our DFT code, but for the crystal, the spin–orbit shifts and the glass's ε∞, which are VASP's.", "check_against_measurements": {"summary": "This method failed its check, against 20 barriers for holes by photoemission on MoS₂ and WS₂ of one or more layers. A change of insulator was 1.31 eV off (root mean square), where 0.5 was allowed and predicting no change gives 1.28. The values were 1.0 eV off, and the worst, one each of TiO₂ and ZnO, 2.5 eV. Three changes of channel on silica were 0.95 eV off, against 0.57. Six conduction edges by internal photoemission were from 0.4 eV too low to 1.4 eV too high. These figures are from before hydrogen was tethered to the anions in the melt. The channel's gap, which the barrier for electrons subtracts, is unchecked, as are the density, the permittivity and the bonds.", "properties": {}}, "caveats": ["The barriers rest on the dipoles of the film's faces, which the potential and the assumed amount of hydrogen set, and the standard errors leave that out. The potential feels no long-range field, and nothing keeps a film unpolarised. So a stack's barriers are for the film's middle, between faces whose own can differ by 2 eV. An insulator that is grown on a sheet may meet it quite differently, and its screening of the sheet's gap isn't included.", "A stack has a gap if r²SCAN gives it over 0.3 eV at its one k-point. The others are averaged in, and the mean is unsound if they are the majority.", "By our own rule, a cell is partly crystallised if its cations' strongest Bragg peak is over half a perfect crystal's. Glassy ones have 0.15 to 0.4 of it, and some lie between.", "The hybrid's gaps of these glasses can miss those of real films by about 2 eV either way. Silica's is 9.9 eV against a measured 8.9 (Afanas'ev and Stesmans, 2000).", "The quick quench leaves defects in some films, such as molecules of water, or silicon with under four anions."], "this_stack": {"electron_barrier_ev": 3.224, "hole_barrier_ev": 0.687, "r2scan_gap_at_one_k_point_ev": 1.675}, "mean_of_all_stacks": {"electron_barrier_ev": 3.19, "hole_barrier_ev": 0.718, "percent_with_a_gap": 100.0}, "partly_crystallised": false, "strongest_bragg_peak_of_the_cations": 0.279, "closest_pair_across_without_hydrogen": {"atoms": "S–O", "angstrom": 2.65}, "hydrogens_on_no_anion": 0, "oxygens_with_two_or_more_hydrogens": 0, "quench_ps": 13.8, "structure_from_learned_potential": {"lattice_angstrom": [[11.0, 0.0, 0.0], [-5.5, 9.526, 0.0], [0.0, 0.0, 22.425]], "sites_fractional": [["Mo", 0.1761, 0.6672, 0.0581], ["S", 0.8408, 0.3314, 0.9908], ["S", 0.8428, 0.3378, 0.1297], ["Mo", 0.3429, 0.0006, 0.0605], ["S", 0.0089, 0.6659, 0.9879], ["S", 0.0102, 0.6695, 0.1259], ["Mo", 0.1745, 0.1657, 0.0599], ["S", 0.841, 0.8339, 0.9893], ["S", 0.8437, 0.831, 0.1278], ["Mo", 0.3422, 0.5032, 0.0604], ["S", 0.0083, 0.1662, 0.9904], ["S", 0.0084, 0.1644, 0.129], ["Mo", 0.5089, 0.8342, 0.061], ["S", 0.1749, 0.4984, 0.9899], ["S", 0.1759, 0.5026, 0.1283], ["Mo", 0.5093, 0.3334, 0.0609], ["S", 0.1779, 0.0018, 0.9899], ["S", 0.1736, 0.9983, 0.1288], ["Mo", 0.6749, 0.6673, 0.0589], ["S", 0.342, 0.3375, 0.993], ["S", 0.3408, 0.3338, 0.1291], ["Mo", 0.842, 0.999, 0.0601], ["S", 0.5081, 0.6698, 0.9905], ["S", 0.51, 0.6679, 0.1297], ["Mo", 0.6763, 0.1671, 0.062], ["S", 0.3444, 0.8359, 0.9904], ["S", 0.3401, 0.8329, 0.1294], ["Mo", 0.8422, 0.501, 0.0584], ["S", 0.5133, 0.167, 0.9932], ["S", 0.5079, 0.1665, 0.1309], ["Mo", 0.0092, 0.8336, 0.0574], ["S", 0.6725, 0.4983, 0.9899], ["S", 0.6775, 0.5031, 0.1289], ["Mo", 0.0086, 0.3331, 0.0599], ["S", 0.6761, 0.0017, 0.9921], ["S", 0.6764, 0.9998, 0.1306], ["O", 0.7077, 0.4019, 0.3457], ["O", 0.897, 0.7663, 0.4671], ["O", 0.1558, 0.9923, 0.4295], ["Y", 0.0561, 0.6185, 0.6672], ["O", 0.2808, 0.7423, 0.6233], ["O", 0.5076, 0.6104, 0.8389], ["Y", 0.6754, 0.7513, 0.7709], ["O", 0.574, 0.108, 0.747], ["O", 0.8718, 0.183, 0.6319], ["O", 0.4596, 0.2639, 0.5455], ["O", 0.9309, 0.3305, 0.8418], ["O", 0.7035, 0.3622, 0.8215], ["O", 0.5892, 0.9711, 0.6077], ["Y", 0.8259, 0.7142, 0.6532], ["Y", 0.5636, 0.4367, 0.8563], ["O", 0.3947, 0.0525, 0.6282], ["O", 0.7537, 0.8824, 0.255], ["O", 0.8738, 0.1327, 0.7417], ["Y", 0.4916, 0.0312, 0.3363], ["O", 0.7163, 0.6665, 0.3403], ["Y", 0.0028, 0.0, 0.5028], ["O", 0.8581, 0.5506, 0.6179], ["Hf", 0.744, 0.3481, 0.4238], ["O", 0.5905, 0.1387, 0.4348], ["Y", 0.3923, 0.0702, 0.8161], ["O", 0.8533, 0.4084, 0.7203], ["O", 0.3408, 0.5334, 0.3654], ["Hf", 0.1799, 0.7347, 0.2907], ["Hf", 0.9697, 0.3186, 0.7018], ["O", 0.1189, 0.5207, 0.747], ["Hf", 0.5001, 0.8121, 0.8639], ["O", 0.4348, 0.3116, 0.6709], ["Y", 0.8792, 0.4114, 0.289], ["Y", 0.0913, 0.3906, 0.4162], ["O", 0.5204, 0.9997, 0.8655], ["Hf", 0.2275, 0.4602, 0.2911], ["Y", 0.1851, 0.0352, 0.3302], ["Hf", 0.2913, 0.2065, 0.6048], ["Y", 0.9067, 0.0986, 0.2967], ["O", 0.0848, 0.5206, 0.336], ["O", 0.9697, 0.1704, 0.4717], ["O", 0.4279, 0.668, 0.5276], ["Hf", 0.962, 0.062, 0.663], ["O", 0.5991, 0.9229, 0.3843], ["Hf", 0.224, 0.603, 0.5447], ["O", 0.6564, 0.438, 0.4738], ["Y", 0.4595, 0.9113, 0.6903], ["O", 0.3697, 0.4966, 0.7261], ["O", 0.282, 0.8964, 0.7443], ["O", 0.1797, 0.0467, 0.7986], ["O", 0.7858, 0.2239, 0.5124], ["O", 0.7348, 0.9055, 0.4862], ["O", 0.4044, 0.2216, 0.8903], ["Y", 0.1104, 0.7538, 0.4308], ["O", 0.3602, 0.4187, 0.5863], ["Hf", 0.9771, 0.2721, 0.5547], ["O", 0.161, 0.0776, 0.6773], ["O", 0.0474, 0.7969, 0.3406], ["O", 0.212, 0.3683, 0.8284], ["O", 0.2142, 0.6302, 0.4555], ["Y", 0.6338, 0.8175, 0.5734], ["O", 0.4567, 0.2887, 0.7842], ["O", 0.8654, 0.982, 0.3835], ["O", 0.3045, 0.8169, 0.3698], ["O", 0.3736, 0.3434, 0.4455], ["O", 0.9722, 0.6225, 0.2523], ["O", 0.1211, 0.2758, 0.6888], ["O", 0.9306, 0.5037, 0.4513], ["O", 0.8673, 0.9067, 0.5975], ["O", 0.5688, 0.6228, 0.4414], ["Y", 0.4238, 0.7235, 0.4222], ["O", 0.1148, 0.271, 0.3392], ["Y", 0.8515, 0.5815, 0.526], ["O", 0.0781, 0.1661, 0.5807], ["O", 0.6588, 0.5532, 0.7144], ["O", 0.9799, 0.6949, 0.7454], ["Y", 0.7359, 0.1285, 0.8146], ["O", 0.1512, 0.4113, 0.5115], ["Hf", 0.7585, 0.7804, 0.4137], ["O", 0.1992, 0.0384, 0.5453], ["Y", 0.883, 0.7696, 0.2721], ["O", 0.022, 0.9971, 0.2686], ["O", 0.8981, 0.8909, 0.7206], ["O", 0.277, 0.6429, 0.2515], ["Hf", 0.2981, 0.5722, 0.7911], ["O", 0.0592, 0.4532, 0.6096], ["O", 0.0999, 0.7086, 0.5347], ["Hf", 0.4914, 0.4672, 0.512], ["O", 0.2981, 0.9436, 0.2741], ["O", 0.4667, 0.7792, 0.7716], ["Y", 0.9161, 0.5207, 0.8089], ["O", 0.2931, 0.6731, 0.8641], ["Y", 0.5058, 0.4457, 0.3637], ["O", 0.6461, 0.6015, 0.5768], ["O", 0.705, 0.913, 0.8364], ["O", 0.7039, 0.1509, 0.2748], ["O", 0.3929, 0.4183, 0.2728], ["O", 0.0741, 0.8227, 0.643], ["Hf", 0.762, 0.0749, 0.436], ["O", 0.601, 0.7392, 0.6696], ["Hf", 0.1059, 0.9035, 0.7337], ["O", 0.017, 0.3266, 0.2445], ["Y", 0.2567, 0.2528, 0.7518], ["O", 0.4091, 0.1763, 0.3594], ["Hf", 0.4927, 0.5218, 0.659], ["O", 0.7842, 0.6406, 0.8424], ["Y", 0.3663, 0.1361, 0.4585], ["Hf", 0.239, 0.8925, 0.5816], ["Y", 0.6236, 0.3269, 0.7219], ["O", 0.8536, 0.2534, 0.3799], ["Y", 0.5664, 0.1182, 0.5558], ["O", 0.3786, 0.9526, 0.5108], ["H", 0.4112, 0.3874, 0.2355], ["H", 0.6777, 0.1219, 0.2339], ["H", 0.6551, 0.832, 0.2641], ["H", 0.0126, 0.3296, 0.2017], ["H", 0.8185, 0.7083, 0.8744], ["H", 0.3436, 0.1822, 0.924], ["H", 0.2275, 0.3552, 0.8695], ["H", 0.0193, 0.3313, 0.8432]]}, "structure_after_r2scan": {"lattice_angstrom": [[11.0, 0.0, 0.0], [-5.5, 9.526, 0.0], [0.0, 0.0, 22.425]], "sites_fractional": [["Mo", 0.1897, 0.6877, 0.056], ["S", 0.8553, 0.3542, 0.9879], ["S", 0.857, 0.3581, 0.1271], ["Mo", 0.3573, 0.0224, 0.0569], ["S", 0.0235, 0.6873, 0.9855], ["S", 0.0247, 0.6901, 0.1249], ["Mo", 0.19, 0.1878, 0.056], ["S", 0.8564, 0.8553, 0.9859], ["S", 0.8575, 0.8527, 0.1257], ["Mo", 0.3559, 0.5238, 0.0565], ["S", 0.0225, 0.1878, 0.9866], ["S", 0.0238, 0.1858, 0.1256], ["Mo", 0.5233, 0.8566, 0.0574], ["S", 0.1877, 0.5195, 0.9865], ["S", 0.1895, 0.522, 0.126], ["Mo", 0.523, 0.3543, 0.0575], ["S", 0.1915, 0.022, 0.9865], ["S", 0.1893, 0.0212, 0.126], ["Mo", 0.6892, 0.6893, 0.0556], ["S", 0.3576, 0.3582, 0.9879], ["S", 0.3552, 0.3553, 0.1259], ["Mo", 0.8566, 0.0204, 0.0568], ["S", 0.5223, 0.6925, 0.9858], ["S", 0.5235, 0.6893, 0.1263], ["Mo", 0.6902, 0.1886, 0.0586], ["S", 0.3565, 0.8556, 0.9874], ["S", 0.3552, 0.8544, 0.1268], ["Mo", 0.8571, 0.5229, 0.0564], ["S", 0.5266, 0.1888, 0.9886], ["S", 0.522, 0.1878, 0.128], ["Mo", 0.0239, 0.8549, 0.0552], ["S", 0.6877, 0.5196, 0.987], ["S", 0.6906, 0.5239, 0.1262], ["Mo", 0.023, 0.3544, 0.0568], ["S", 0.6911, 0.0238, 0.9881], ["S", 0.6909, 0.021, 0.1275], ["O", 0.7001, 0.3931, 0.3486], ["O", 0.8909, 0.7595, 0.4693], ["O", 0.1491, 0.9844, 0.4307], ["Y", 0.0547, 0.614, 0.6695], ["O", 0.2762, 0.735, 0.6245], ["O", 0.5087, 0.6037, 0.8407], ["Y", 0.6713, 0.7418, 0.7704], ["O", 0.5716, 0.1009, 0.7479], ["O", 0.8664, 0.1732, 0.6315], ["O", 0.4536, 0.2566, 0.5468], ["O", 0.9287, 0.3225, 0.846], ["O", 0.6974, 0.349, 0.8236], ["O", 0.5848, 0.9627, 0.6074], ["Y", 0.823, 0.7078, 0.6539], ["Y", 0.5604, 0.4285, 0.8564], ["O", 0.3912, 0.0439, 0.6287], ["O", 0.7499, 0.8775, 0.253], ["O", 0.8734, 0.1277, 0.7407], ["Y", 0.4855, 0.0244, 0.3373], ["O", 0.7114, 0.6603, 0.3419], ["Y", 0.998, 0.9924, 0.5044], ["O", 0.8564, 0.5448, 0.6199], ["Hf", 0.7385, 0.3402, 0.427], ["O", 0.5841, 0.1298, 0.4371], ["Y", 0.3943, 0.063, 0.8164], ["O", 0.8491, 0.3987, 0.7225], ["O", 0.3362, 0.5299, 0.367], ["Hf", 0.1735, 0.7278, 0.292], ["Hf", 0.9688, 0.3151, 0.6991], ["O", 0.1156, 0.5139, 0.7492], ["Hf", 0.5023, 0.8059, 0.8642], ["O", 0.4297, 0.3042, 0.6726], ["Y", 0.8731, 0.4051, 0.2932], ["Y", 0.0858, 0.3871, 0.4178], ["O", 0.5217, 0.9936, 0.8673], ["Hf", 0.2234, 0.4561, 0.2934], ["Y", 0.1794, 0.028, 0.332], ["Hf", 0.2853, 0.1996, 0.6061], ["Y", 0.9023, 0.094, 0.2984], ["O", 0.0816, 0.5181, 0.3376], ["O", 0.962, 0.1615, 0.473], ["O", 0.4239, 0.6581, 0.5291], ["Hf", 0.9579, 0.0552, 0.6646], ["O", 0.5945, 0.9185, 0.3833], ["Hf", 0.2207, 0.5957, 0.5464], ["O", 0.6519, 0.4314, 0.4757], ["Y", 0.4562, 0.9055, 0.6901], ["O", 0.3686, 0.4915, 0.7283], ["O", 0.2814, 0.8937, 0.7456], ["O", 0.1807, 0.0432, 0.8016], ["O", 0.782, 0.2236, 0.5125], ["O", 0.7247, 0.8974, 0.4861], ["O", 0.3909, 0.209, 0.8952], ["Y", 0.1077, 0.7482, 0.4328], ["O", 0.3548, 0.4122, 0.5882], ["Hf", 0.9712, 0.2639, 0.5549], ["O", 0.1571, 0.0707, 0.6794], ["O", 0.0426, 0.7896, 0.3419], ["O", 0.2147, 0.3625, 0.8309], ["O", 0.212, 0.6255, 0.4577], ["Y", 0.6303, 0.8093, 0.5745], ["O", 0.4532, 0.2815, 0.7857], ["O", 0.8592, 0.9743, 0.3838], ["O", 0.3, 0.8112, 0.3705], ["O", 0.3698, 0.338, 0.4469], ["O", 0.9642, 0.6154, 0.2524], ["O", 0.1192, 0.2703, 0.6894], ["O", 0.9272, 0.4983, 0.4513], ["O", 0.8633, 0.8997, 0.5986], ["O", 0.5641, 0.6157, 0.4427], ["Y", 0.4212, 0.7197, 0.424], ["O", 0.1085, 0.2668, 0.3402], ["Y", 0.8481, 0.5745, 0.5274], ["O", 0.0746, 0.1603, 0.5818], ["O", 0.6561, 0.5459, 0.7158], ["O", 0.981, 0.689, 0.7486], ["Y", 0.7366, 0.1228, 0.8137], ["O", 0.1449, 0.4046, 0.5129], ["Hf", 0.7533, 0.7738, 0.4156], ["O", 0.194, 0.031, 0.5468], ["Y", 0.8779, 0.7633, 0.275], ["O", 0.0174, 0.9919, 0.2695], ["O", 0.8947, 0.8832, 0.7222], ["O", 0.2678, 0.6348, 0.2506], ["Hf", 0.2951, 0.5656, 0.7927], ["O", 0.0539, 0.4433, 0.6126], ["O", 0.0937, 0.7009, 0.5366], ["Hf", 0.4867, 0.4611, 0.5137], ["O", 0.292, 0.936, 0.2744], ["O", 0.4631, 0.7722, 0.7733], ["Y", 0.9115, 0.51, 0.8095], ["O", 0.2956, 0.6646, 0.8678], ["Y", 0.5032, 0.4402, 0.3658], ["O", 0.6417, 0.5936, 0.5786], ["O", 0.7056, 0.9061, 0.8365], ["O", 0.7022, 0.1481, 0.2755], ["O", 0.3878, 0.4126, 0.2743], ["O", 0.0713, 0.817, 0.6458], ["Hf", 0.7558, 0.0681, 0.4362], ["O", 0.5968, 0.7319, 0.6712], ["Hf", 0.1029, 0.8981, 0.7362], ["O", 0.0126, 0.3234, 0.2456], ["Y", 0.2548, 0.2475, 0.7523], ["O", 0.4022, 0.1681, 0.3609], ["Hf", 0.4892, 0.5143, 0.6601], ["O", 0.7824, 0.6275, 0.8438], ["Y", 0.3594, 0.1291, 0.4598], ["Hf", 0.2332, 0.8849, 0.5828], ["Y", 0.6197, 0.3195, 0.7223], ["O", 0.8492, 0.2482, 0.3808], ["Y", 0.56, 0.1085, 0.5553], ["O", 0.3698, 0.9427, 0.5109], ["H", 0.4026, 0.376, 0.2378], ["H", 0.6778, 0.1188, 0.2344], ["H", 0.6512, 0.8288, 0.2624], ["H", 0.0082, 0.3357, 0.2033], ["H", 0.8223, 0.7073, 0.8703], ["H", 0.2948, 0.1879, 0.8879], ["H", 0.2256, 0.3586, 0.8734], ["H", 0.0173, 0.3237, 0.8444]]}, "definitions": "The barrier for holes is the channel's valence edge less the insulator's, and that for electrons is the insulator's conduction edge less the channel's. By our own rule, the glass's valence edge passes over one filled level for every 20 anions, which in oxides usually puts it 0.2 to 0.7 eV under the highest, and with nitrogen can put it further. Its conduction edge passes over up to as many empty levels that are spread over fewer than ten atoms.", "run_times": ["r²SCAN and HSE06 on the channel in our DFT code, 2 runs (3 to 12 atoms): 8 to 30 s each on 16 vCPUs (AMD EPYC, Intel Xeon).", "melt, quench and vibrations of the glass with PET-MAD, 6 runs (100 atoms): 817 to 2,435 s each on 4 vCPUs (AMD EPYC, Intel Xeon).", "r²SCAN relaxation of the glass in our DFT code, 6 runs (100 atoms): 162 to 617 s each on 16 vCPUs (AMD EPYC, Intel Xeon).", "levels of the glass in our DFT code, once with HSE06 and twice with dielectric-dependent PBE0, 6 runs (100 atoms): 438 to 1,400 s each on 16 vCPUs (AMD EPYC, Intel Xeon).", "melt and quench of the film with PET-MAD, 16 runs (120 atoms): 1,309 to 3,450 s each on 4 vCPUs (AMD EPYC).", "relaxation of the sheet on the film with PET-MAD and D3, 16 runs (156 atoms): 370 to 601 s each on 4 vCPUs (AMD EPYC).", "r²SCAN+rVV10 relaxation of the stack in our DFT code, 16 runs (156 atoms): 68 to 135 s each on 16 vCPUs (AMD EPYC, Intel Xeon)."]}